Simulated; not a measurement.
{"formula": "Mg2AlPaS6", "space_group": "R3", "property": "effective masses", "method": {"name": "r²SCAN without spin–orbit coupling or phonons, as the bare bands' conductivity masses, averaged over each edge's carriers at 300 K", "program": "The DFT code and BoltzTraP2 26.3.1"}, "notes": ["A carrier's mass is the harmonic mean over directions.", "The distance to the next band is the least at one k-point, among the states within 0.1 eV of the edge.", "A density-of-states mass gives the effective density of states at 300 K, and can lie under the conductivity mass where a band isn't parabolic.", "In reality an actinide's 5f bands are much changed by spin–orbit coupling and by correlation, which are left out, so the figures for any edge that is made of them are only a rough guide.", "Coordinates of k are in the reciprocal axes of the conventional cell.", "The remaining notes are on the crystal's structure and ground state.", "Few compounds of Pa have been made, so a missing competing phase is likelier than usual.", "The gap in r²SCAN is typically 20 to 30% too narrow, by our tests.", "With spin–orbit coupling a gap in r²SCAN is usually too narrow, so it needn't be nearer the real one than the gap without."], "caution": "Some of these results are doubtful; see the notes after them.", "values": {"electron_mass_mₑ": 3.2, "electron_masses_by_direction_mₑ": {"in the ab plane": 3.9, "along c": 2.3}, "electron_density_of_states_mass_mₑ": 2.7, "effective_density_of_conduction_states_at_300_K_per_cm3": 1.1e+20, "conduction_bottom_at": "zone-boundary point k = (0, 0, 1.5)", "distance_to_the_next_conduction_band_eV": 0.07, "hole_mass_mₑ": 1.8, "hole_masses_by_direction_mₑ": {"in the ab plane": 1.9, "along c": 1.6}, "hole_density_of_states_mass_mₑ": 5.5, "effective_density_of_valence_states_at_300_K_per_cm3": 3.3e+20, "valence_top_at": "near k = (0.33, 0.19, 0.33)", "distance_to_the_next_valence_band_eV": 0.09}, "structure": {"cell": {"a": 6.415, "c": 17.563}, "sites": [["Mg", "3a", 0, 0, 0], ["Mg", "3a", 0, 0, 0.4993], ["Al", "3a", 0, 0, 0.6936], ["Pa", "3a", 0, 0, 0.1934], ["S", "9b", 0.0239, 0.3348, 0.7651], ["S", "9b", 0.0382, 0.672, 0.2722]], "relaxed_in": "r²SCAN", "starting_structure": "a calculated one from the Alexandria database"}, "ground_state": {"method": "r²SCAN", "program": "dft", "energy_above_hull_meV_per_atom": 79, "magnetic_order": "none"}, "notes_on_the_results": {"on_the_method": {"known_error": "We have no test on bands as narrow as its electrons', whose masses depend strongly on the functional, and whose real carriers often hop as small polarons."}}, "run_times": {"this_property": ["r²SCAN single point with band energies, 2 runs (10 atoms, 4×4×4 k-mesh): 7 s (bands at 1 k-point) and 16 s (bands at 56 k-points) on 4 vCPUs (Intel Xeon).", "r²SCAN single point with band energies, 4 runs (10 atoms, 4×4×4 k-mesh): from 10 s (bands at 264 k-points) to 24 s (bands at 320 k-points) on 16 vCPUs (Intel Xeon), summing to 64 s.", "BoltzTraP2, band interpolation and Boltzmann transport (10 atoms, 9 bands, 565 irreducible k-points): 9 s on 4 vCPUs (Intel Xeon).", "Together these used 19 vCPU-minutes."]}}